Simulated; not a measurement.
{"formula": "Ba2Sb4SiS10", "space_group": "P4_2/mbc", "property": "Mössbauer parameters", "of": {"nucleus": "121Sb"}, "method": {"name": "r²SCAN+rVV10", "program": "dft", "known_error": "In our tests its isomer shifts missed 16 measured ones by 0.5 mm/s on average, and its quadrupole couplings missed 83 measured ones of various elements, three of them Sb's, by 10% in the median."}, "notes": ["The parameters are for atoms at rest. Velocities are for the γ ray of 37.13 keV. The coupling is eQVzz, for the ground level's tabulated quadrupole moment Q of −543 mb (Stone, IAEA, INDC(NDS)-0833, 2021). A site's number counts its element's sites in the structure's order.", "The isomer shift is against InSb, from the density at the nucleus by a straight line that is fitted to the measured shifts of 16 sites. In our tests that line put InSb itself at +0.47 mm/s, and not at zero. How well it ranks similar crystals hasn't been tested.", "Spin–orbit coupling is left out, which can move the gradients at and beside Sb. In our tests it moved some heavy elements' by next to nothing, and Bi's in Bi₂Se₃ by over half.", "The remaining notes are on the crystal's structure and ground state.", "The gap in r²SCAN+rVV10 is typically 20 to 30% too narrow, by our tests."], "structure": {"cell": {"a": 11.35, "c": 13.509}, "sites": [["Ba", "8g", 0.2325, 0.7325, 0.25], ["Sb", "8h", 0.0349, 0.8426, 0], ["Sb", "8h", 0.1347, 0.4166, 0], ["Si", "4b", 0, 0, 0.25], ["S", "8h", 0.2294, 0.7445, 0], ["S", "16i", 0.0193, 0.1477, 0.3454], ["S", "16i", 0.0226, 0.3219, 0.1331]], "relaxed_in": "r²SCAN+rVV10", "starting_structure": "a guess, made by putting other elements into another crystal's structure, and relaxing or resizing it with learned potentials"}, "values": {"sites": {"Sb1": {"isomer_shift_mm_per_s": -6.48, "quadrupole_coupling_mm_per_s": 7.86, "Vzz_1e21_V_per_m2": -17.9, "asymmetry": 0.24, "Vzz_axis": "at right angles to c"}, "Sb2": {"isomer_shift_mm_per_s": -4.13, "quadrupole_coupling_mm_per_s": 11.39, "Vzz_1e21_V_per_m2": -26.0, "asymmetry": 0.06, "Vzz_axis": "at right angles to c"}}, "mean_isomer_shift_mm_per_s": -5.31}, "ground_state": {"method": "r²SCAN+rVV10", "program": "dft", "energy_above_hull_meV_per_atom": 0, "magnetic_order": "none"}, "notes_on_the_results": {"notes": ["By Löwdin's projections, Sb1's valence shell holds 1.87 s and 2.32 p electrons, of which the p orbital along the axis of Vzz holds 0.85 electrons, and the two across it 0.74 each on average; Sb2's valence shell holds 1.78 s and 2.45 p electrons, of which the p orbital along the axis of Vzz holds 0.99 electrons, and the two across it 0.73 each on average. These counts move charge from anions to cations, so they compare only between sites with like neighbours, and to about 0.03 electron. In our tests such counts followed large changes of a gradient, but not always those of about 10%. In a few test crystals an s electron was worth about −19 mm/s of shift, and a p electron +1."]}, "run_times": {"this_property": ["r²SCAN+rVV10 single point with electric field gradients (68 atoms, 36 k-points): 28 s on 16 vCPUs (AMD EPYC).", "r²SCAN+rVV10 single point (68 atoms, 36 k-points): 55 s on 16 vCPUs (AMD EPYC).", "Together these used 22 vCPU-minutes."]}}